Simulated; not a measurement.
{"formula": "Hf2GaN", "space_group": "R-3m", "property": "relaxed structure and formation energy", "method": {"name": "r²SCAN", "program": "dft", "known_error": "On compounds other than oxides and halides in our tests, it missed measured formation enthalpies by 0.06 eV per atom and volumes by 1.6% on average. Its competing phases and elements may have used any of our builds. Put on one zero, their energies agreed within 0.13 meV per atom in nine of ten, but about one magnetic run in fifty ended in another state."}, "notes": ["A learned potential took the relaxation's first steps, and DFT finished it. No distortion of lower symmetry was looked for, except any that an order of spins or orbitals brings, so the crystal may be unstable against one.", "The values with spin–orbit coupling rest on a further run, with no atom moved. All the others leave it out.", "The hull is built from a list of measured and predicted phases of these elements, in the same method. Most of those were relaxed by a learned potential and then loosely by DFT, which in a few left the potential's cell as it was.", "In our tests the cohesive energies of 22 transition metals missed by 0.4 eV per atom on average, and a compound carries its elements' errors in proportion.", "The states at the Fermi level are averaged over about 0.1 eV.", "The formation energy is relative to hcp Hf, α-Ga and N₂ molecules."], "values": {"formation_energy_eV_per_atom": -1.163, "energy_above_hull_meV_per_atom": 98, "cohesive_energy_eV_per_atom": 6.25, "band_gap_eV": 0.0, "states_at_fermi_level_per_eV_per_atom": 0.32, "unenhanced_sommerfeld_coefficient_mJ_per_K2_per_mol_of_atoms": 0.76, "density_g_per_cm3": 11.9, "volume_Å3_per_atom": 15.37, "magnetic_order": "none", "formation_energy_with_spin_orbit_eV_per_atom": -1.163, "band_gap_with_spin_orbit_eV": 0.0, "states_at_fermi_level_with_spin_orbit_per_eV_per_atom": 0.32, "dimensions_of_bonding": 3, "is_polar": false, "nearest_neighbours_Å": {"Hf–N": 2.24, "Hf–Ga": 2.87}, "neighbours": {"Hf": "3 N at 2.24 Å, 3 Ga at 2.87 Å and 9 Hf (3 at 3.13 and 6 at 3.20 Å)", "Ga": "6 Hf at 2.87 Å and 6 Ga at 3.20 Å [cuboctahedron]", "N": "6 Hf at 2.24 Å [NHf₆ octahedron]"}, "lowest_mixture_of_other_formulas": [{"formula": "HfGa", "space_group": "I4_1/amd", "share_of_atoms": 0.5, "formation_energy_eV_per_atom": -0.604, "structure_is_by_analogy": true}, {"formula": "HfN", "space_group": "P6_3/mmc", "share_of_atoms": 0.5, "formation_energy_eV_per_atom": -1.918, "structure_is_from": "OQMD"}], "energy_above_that_mixture_meV_per_atom": 98}, "structure": {"cell": {"a": 3.202, "c": 20.767}, "sites": [["Hf", "6c", 0, 0, 0.2276], ["Ga", "3a", 0, 0, 0], ["N", "3b", 0, 0, 0.5]], "relaxed_in": "r²SCAN", "before_relaxation": {"source": "a calculated one from the Alexandria database", "space_group": "R-3m", "cell": {"a": 3.21, "c": 21.041}, "sites": [["Hf", "6c", 0, 0, 0.2268], ["Ga", "3a", 0, 0, 0], ["N", "3b", 0, 0, 0.5]]}}, "notes_on_the_results": {"notes": ["Through its 3 N, Hf shares edges with 3 Hf, and corners with 9 Hf (Hf–N–Hf 91 to 180°). That count leaves out Ga.", "Another structure of this formula, one built by analogy with a form of Ti₂GaN, in space group P6_3/mmc, lies 53 meV per atom below the crystal. That structure has a formation energy of −1.215 eV per atom and 15.4 Å³ per atom, and is listed with 8 atoms in its primitive cell. On its own mesh of k-points, that structure's gap is zero in r²SCAN.", "The HfGa in the mixture lies 29 meV per atom below a measured form, which is in space group Pbcm (COD 1522450).", "The HfN in the mixture lies 39 meV per atom below a measured form, which is in space group Fm-3m (COD 1539063).", "No lower state came from starting with parallel spins."]}, "run_times": {"relaxation_and_ground_state": ["The learned potential PET-MAD, first guess at the structure, which DFT may not use (4 atoms): 12 s on 4 vCPUs (AMD EPYC).", "r²SCAN single point, 4 runs (4 atoms): from 7 s (196 k-points, spin-polarised) to 9 s (578 k-points, spin-polarised, light settings) on 4 vCPUs (AMD EPYC), summing to 31 s.", "r²SCAN relaxation (4 atoms, 722 k-points, 4 steps): 13 s on 4 vCPUs (AMD EPYC).", "r²SCAN relaxation (4 atoms, 4,096 k-points, 5 steps): 13 s on 16 vCPUs (AMD EPYC).", "r²SCAN single point with band energies (4 atoms, 800 k-points, bands at 319 k-points): 15 s on 4 vCPUs (AMD EPYC).", "r²SCAN single point with density of states (4 atoms, 2,700 k-points): 23 s on 4 vCPUs (AMD EPYC).", "r²SCAN+SOC single point with density of states (4 atoms, 2,700 k-points): 15 s on 16 vCPUs (AMD EPYC).", "Together these used 14 vCPU-minutes."]}}